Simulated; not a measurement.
{"formula": "NiRhO4", "space_group": "I4_1md", "property": "magnetocrystalline anisotropy and orbital moments", "method": {"name": "r²SCAN with spin–orbit coupling, by second variation with a local stand-in for r²SCAN's exchange–correlation kernel in the spins' response", "program": "dft", "known_error": "On 20 ferromagnetic metals in our tests, given their measured structures and orders, it had the measured easy direction for 15 and the anisotropy constant within a factor of two for 10, but another order can reverse its sign."}, "notes": ["The finest k-mesh has 2,744 points, with 75 empty bands and a smearing of 0.1 eV.", "An element's sites are numbered as they come in the structure.", "The remaining notes are on the crystal's structure and ground state.", "r²SCAN+U can choose the wrong magnetic order, or give one to a crystal that really has none."], "caution": "The crystal's structure or ground state is in some doubt; see the notes after the results.", "values": {"anisotropy_constant_MJ_per_m3": null}, "structure": {"cell": {"a": 6.234, "c": 6.061}, "sites": [["Ni", "4a", 0, 0, 0], ["Rh", "4a", 0, 0, 0.4926], ["O", "8b", 0, 0.1958, 0.7437], ["O", "8b", 0, 0.197, 0.2452]], "relaxed_in": "r²SCAN+U (U = 2.4 eV on Ni)", "starting_structure": "a calculated one from the Alexandria database"}, "ground_state": {"method": "r²SCAN+U", "program": "dft", "energy_above_hull_meV_per_atom": 83, "magnetic_order": "ferromagnetic"}, "notes_on_the_results": {"notes": ["None of the figures below is given as a value, since it is an oxide or a halide that comes out as a metal, which is often false and then spoils the anisotropy.", "Spin–orbit coupling is added to the collinear state by second variation. In r²SCAN the spin moments within atomic spheres are Ni 0.88, O2 −0.04 μB. This calculation leaves out the U, so its moments and gap differ from the ground state's. The net spin moment gives μ₀M = 0.17 T.", "The easy axis comes out as c. Spins at right angles to it, along a, cost 0.119 meV per magnetic atom more, so K = 0.323 MJ/m³, to within about 0.062 from the k-points and their smearing.", "Orbital moments within atomic spheres, in second variation, with the spins along c and then along a, and positive where parallel to the atom's spin: Ni 0.038 and 0.042 μB.", "The remaining notes are on the crystal's structure and ground state.", "The crystal comes out as a metal with its U, which suits insulators: a U favours moments, and an order of charges or orbitals that would open a gap can be missed."]}, "run_times": {"this_property": ["r²SCAN single point with force-theorem magnetic anisotropy, 2 runs (12 atoms, 7×7×7 k-mesh, spin-polarised): 1.8 to 2.3 min each on 4 vCPUs (AMD EPYC).", "r²SCAN single point with force-theorem magnetic anisotropy, 2 runs (12 atoms, 7×7×7 k-mesh, 14×14×14 k-mesh for the non-self-consistent bands, spin-polarised): 99 s to 1.7 min each on 16 vCPUs (AMD EPYC).", "pymatgen, Ewald sums of magnetic dipoles: 1 s on 4 vCPUs (AMD EPYC).", "Together these used 69 vCPU-minutes."]}}